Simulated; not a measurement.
{"material": "amorphous SiO₂/largely crystalline HfO₂ with an oxide layer of 75% Li and 25% Ga", "family": "dipole layers between amorphous silica and largely crystalline hafnia", "design": {"dopant": "Li", "codopant": "Ga", "share": 25}, "added_cations_1e14_per_cm2": {"Ga": 1.81, "Li": 5.44}, "method": "Learned potentials made this structure. NEP89 quenched the two films, and PET-MAD relaxed them, and then, with every mass set to 25 u, melted the middle of the stack at 5000 K, held it at 3200 K for 4.5 ps, cooled it to 1400 K in 9 ps and then to 100 K, and relaxed it. r²SCAN at 500 eV (PAW, Γ point, dipole correction) then relaxed it for up to 12 steps, towards 0.12 eV/Å. Atoms tagged 0 stayed where the potentials put them, and those tagged 2 moved as one body. The undoped stacks' and crystalline oxides' values were calculated beforehand in the DFT code, with the same PAW files. A threshold shift is the vacuum step of a blank, which is the same stack with a layer of HfO₂, less this stack's.", "check_against_measurements": "This method missed its check: for six elements, differences between mean shifts were 0.32 V off, where 0.25 was allowed and predicting no change gives 0.44. That supports a large change's direction, and not its size. The other quantities are unchecked. No measured shift was compared for Ga. No measured shift was compared for Li.", "limits": "There is no silicon channel, gate metal or fixed charge, and the layer was put at the interface by hand. The potentials have no explicit long-range electrostatics. PET-MAD's energies favour large dipoles more than r²SCAN's do, so it probably exaggerates differences between layers. The slab's free faces can set its gap. The melt's height is fixed by an assumed volume for each oxide, which the added thickness mostly repeats.", "note": "This is one small glass. Its step scatters from glass to glass by 0.6 to 1.2 V, depending on the layer, so only the mean of many is a prediction. A state's shares are as the DFT code divides it among the atoms, and another division would give other shares.", "zero_of_the_shifts": "The blank only adds HfO₂ to HfO₂, which should shift nothing, yet its vacuum step lies 0.26 ± 0.05 V from that of the stack with no layer, for an unknown cause. So the zero of these shifts is unsure by about that much, and those from the blank were mostly more negative than the measured ones.", "threshold_shift_of_all_cells_V": {"mean": -0.715, "standard_error": 0.075, "cells": 126, "mean_from_the_stack_with_no_layer": -0.449}, "r2SCAN": {"vacuum_step_hafnia_less_silica_eV": -0.813, "slab_gap_eV": 4.522, "highest_filled_state_shares": {"Si": 0.01, "O": 0.95, "Hf": 0.03, "Li": 0.01, "Ga": 0.0}, "lowest_empty_state_shares": {"Si": 0.0, "O": 0.4, "Hf": 0.6, "Li": 0.0, "Ga": 0.0}, "threshold_shift_V": -1.104, "largest_force_left_eV_per_angstrom": 0.104, "dopants": {"Ga": {"effective_coordination_number": 4.75, "oxygen_bond_angstrom": 1.921, "share_of_its_oxygens_on_Si": 0.0, "share_of_its_oxygens_on_Hf": 1.0}, "Li": {"effective_coordination_number": 2.87, "oxygen_bond_angstrom": 1.953, "share_of_its_oxygens_on_Si": 0.5, "share_of_its_oxygens_on_Hf": 0.69}}, "Si_O_Si_bridges": 43, "oxygens_on_one_Si": 10, "O_O_bonds": 0}, "structure_from_the_learned_potentials": {"cell_angstrom": [10.5, 10.5, 28.0], "elements": "Si Si O O Si O Si O O O O O Si O O O Si O O O O Si O O Si O O O O O Si O O O O O O Si O O Si O O O Si O O O O O O Si O Si O O O Si O Si Si O Si Si Si Si Si O Si O Si O O O O Hf O Hf O O Hf O O Hf Hf Hf O Hf Hf O Hf O O O O O O O O Hf Hf O O O Hf Hf O Hf O O O O O Hf O O Hf Hf O O O Hf O O O O O Hf O O O Hf Hf O O O O Hf Hf Hf O O O O Li Li O Li Li O O Li O Ga Ga O O Li", "tags": "11101100101010010100111100111001100011101110011100100000011110100000011022212222111112112111122221212221221222112112221111211121112221221121212111111111111111", "positions_angstrom": [[9.754, 7.593, 11.627], [0.453, 4.679, 11.581], [9.404, 7.856, 10.047], [8.092, 8.083, 7.864], [0.239, 2.88, 9.189], [8.443, 7.956, 12.517], [3.524, 4.917, 7.89], [3.116, 3.634, 6.945], [5.43, 9.519, 10.173], [4.098, 6.416, 5.398], [4.021, 3.196, 11.555], [0.769, 2.7, 5.969], [1.646, 8.298, 13.305], [2.774, 8.664, 6.368], [2.64, 6.227, 7.531], [7.638, 1.4, 9.789], [5.498, 5.743, 6.03], [0.542, 4.258, 9.997], [1.29, 6.825, 5.442], [4.812, 10.078, 5.962], [2.893, 7.621, 12.429], [4.466, 4.366, 10.574], [10.031, 6.008, 11.737], [8.396, 1.723, 12.361], [6.309, 0.128, 6.156], [5.06, 5.32, 7.537], [7.22, 6.163, 11.158], [4.354, 5.759, 11.394], [3.383, 4.465, 9.397], [6.863, 2.955, 7.599], [2.055, 2.389, 6.925], [5.095, 1.648, 9.277], [6.075, 0.075, 15.374], [10.346, 6.828, 7.783], [1.585, 2.335, 8.483], [8.13, 5.674, 8.877], [2.231, 9.774, 13.648], [8.629, 2.154, 10.858], [4.896, 1.629, 13.351], [6.619, 6.899, 5.974], [1.769, 0.726, 14.187], [10.102, 1.825, 10.23], [7.496, 5.749, 13.784], [3.594, 10.123, 8.397], [2.75, 7.057, 6.137], [8.346, 3.748, 10.642], [5.957, 4.264, 9.954], [0.137, 0.855, 14.34], [6.418, 1.572, 5.397], [9.166, 7.465, 5.542], [1.914, 5.138, 12.086], [3.431, 10.082, 6.791], [10.021, 4.987, 6.032], [7.791, 7.989, 6.257], [2.642, 0.963, 6.427], [6.151, 4.342, 5.423], [6.517, 0.387, 7.741], [3.181, 6.021, 12.49], [0.461, 8.482, 12.181], [4.429, 0.179, 9.731], [3.723, 1.769, 12.241], [9.66, 3.036, 7.952], [7.415, 4.946, 10.15], [9.029, 7.041, 8.703], [10.364, 6.546, 6.172], [6.956, 3.012, 5.966], [6.589, 1.735, 8.627], [8.534, 3.008, 5.57], [9.867, 3.431, 6.377], [2.347, 1.806, 13.124], [7.249, 6.858, 12.614], [7.341, 9.453, 5.704], [6.009, 7.41, 22.597], [8.402, 9.159, 20.59], [3.202, 0.41, 22.544], [5.766, 2.029, 15.063], [5.68, 2.16, 20.786], [9.818, 0.406, 21.075], [6.009, 0.41, 22.597], [3.152, 9.161, 20.588], [8.294, 5.586, 18.463], [2.168, 0.882, 15.743], [9.755, 0.355, 18.984], [3.45, 2.111, 18.365], [9.517, 2.436, 13.931], [7.153, 9.159, 22.174], [4.43, 3.959, 18.916], [8.568, 2.132, 18.484], [4.567, 7.41, 21.07], [9.239, 9.724, 16.471], [2.917, 9.393, 18.45], [1.928, 0.774, 18.345], [5.871, 7.574, 15.559], [5.68, 5.659, 20.785], [3.151, 2.161, 20.588], [0.76, 0.407, 22.6], [3.151, 5.663, 20.588], [2.029, 3.602, 17.986], [8.45, 3.911, 22.549], [2.98, 5.456, 18.34], [1.905, 5.657, 22.175], [6.009, 3.911, 22.599], [0.43, 9.158, 20.787], [1.464, 5.908, 17.124], [7.154, 5.659, 22.175], [1.905, 2.158, 22.175], [3.573, 0.638, 11.072], [7.154, 2.159, 22.176], [0.759, 3.908, 22.603], [3.2, 3.91, 22.543], [3.862, 7.379, 18.928], [9.259, 5.614, 16.773], [8.401, 2.161, 20.591], [5.591, 5.928, 14.619], [3.985, 8.995, 16.88], [3.201, 7.41, 22.546], [9.817, 7.408, 21.075], [4.568, 3.911, 21.071], [4.332, 0.379, 18.992], [7.286, 3.596, 18.09], [7.867, 1.912, 15.105], [0.24, 4.211, 16.992], [0.429, 5.658, 20.788], [4.724, 2.412, 16.797], [10.052, 2.158, 17.084], [9.359, 7.377, 18.925], [0.429, 2.158, 20.79], [5.343, 7.579, 17.444], [9.703, 4.034, 18.907], [10.286, 3.916, 15.082], [0.761, 7.408, 22.6], [1.906, 9.156, 22.174], [9.817, 3.907, 21.076], [1.15, 9.008, 17.536], [8.45, 7.41, 22.55], [8.45, 0.408, 22.548], [7.473, 0.656, 17.817], [8.615, 9.196, 18.447], [4.569, 0.411, 21.072], [0.564, 0.354, 16.924], [5.68, 9.161, 20.784], [6.828, 8.563, 18.196], [8.401, 5.662, 20.59], [4.204, 5.681, 16.768], [0.635, 7.535, 16.423], [4.874, 9.228, 15.183], [6.427, 5.888, 17.916], [9.013, 5.426, 14.912], [4.826, 8.305, 11.55], [10.372, 3.5, 12.466], [6.044, 4.117, 15.426], [2.47, 6.183, 15.395], [5.779, 7.379, 12.963], [7.743, 0.217, 16.021], [5.656, 4.17, 17.335], [1.284, 7.444, 14.588], [3.701, 5.628, 13.967], [7.031, 9.45, 9.27]]}, "structure_after_r2SCAN": {"cell_angstrom": [10.5, 10.5, 28.0], "elements": "Si Si O O Si O Si O O O O O Si O O O Si O O O O Si O O Si O O O O O Si O O O O O O Si O O Si O O O Si O O O O O O Si O Si O O O Si O Si Si O Si Si Si Si Si O Si O Si O O O O Hf O Hf O O Hf O O Hf Hf Hf O Hf Hf O Hf O O O O O O O O Hf Hf O O O Hf Hf O Hf O O O O O Hf O O Hf Hf O O O Hf O O O O O Hf O O O Hf Hf O O O O Hf Hf Hf O O O O Li Li O Li Li O O Li O Ga Ga O O Li", "tags": "11101100101010010100111100111001100011101110011100100000011110100000011022212222111112112111122221212221221222112112221111211121112221221121212111111111111111", "positions_angstrom": [[9.788, 7.591, 11.617], [0.496, 4.679, 11.584], [9.413, 7.858, 10.042], [8.092, 8.083, 7.864], [0.24, 2.877, 9.191], [8.48, 7.948, 12.509], [3.524, 4.917, 7.89], [3.116, 3.634, 6.945], [5.463, 9.512, 10.149], [4.098, 6.416, 5.398], [4.074, 3.16, 11.539], [0.769, 2.7, 5.969], [1.682, 8.282, 13.291], [2.774, 8.664, 6.368], [2.64, 6.227, 7.531], [7.639, 1.401, 9.789], [5.498, 5.743, 6.03], [0.566, 4.247, 10.001], [1.29, 6.825, 5.442], [4.812, 10.078, 5.962], [2.937, 7.604, 12.433], [4.492, 4.349, 10.572], [10.082, 6.013, 11.717], [8.411, 1.728, 12.372], [6.309, 0.128, 6.156], [5.06, 5.32, 7.537], [7.256, 6.121, 11.198], [4.398, 5.729, 11.413], [3.403, 4.476, 9.402], [6.863, 2.955, 7.599], [2.055, 2.389, 6.925], [5.093, 1.643, 9.265], [6.138, 0.115, 15.431], [10.346, 6.828, 7.783], [1.585, 2.335, 8.483], [8.13, 5.674, 8.877], [2.24, 9.764, 13.637], [8.637, 2.148, 10.863], [4.9, 1.626, 13.398], [6.619, 6.899, 5.974], [1.771, 0.723, 14.15], [10.107, 1.813, 10.227], [7.571, 5.767, 13.838], [3.594, 10.123, 8.397], [2.75, 7.057, 6.137], [8.372, 3.741, 10.634], [5.978, 4.252, 9.938], [0.145, 0.865, 14.279], [6.418, 1.572, 5.397], [9.166, 7.465, 5.542], [1.963, 5.122, 12.093], [3.431, 10.082, 6.791], [10.021, 4.987, 6.032], [7.791, 7.989, 6.257], [2.642, 0.963, 6.427], [6.151, 4.342, 5.423], [6.517, 0.387, 7.741], [3.231, 6.004, 12.51], [0.506, 8.474, 12.159], [4.449, 0.167, 9.726], [3.76, 1.75, 12.251], [9.66, 3.036, 7.952], [7.432, 4.936, 10.154], [9.029, 7.041, 8.703], [10.364, 6.546, 6.172], [6.956, 3.012, 5.966], [6.589, 1.735, 8.627], [8.534, 3.008, 5.57], [9.867, 3.431, 6.377], [2.356, 1.794, 13.084], [7.3, 6.839, 12.643], [7.341, 9.453, 5.704], [6.089, 7.444, 22.649], [8.482, 9.193, 20.642], [3.282, 0.443, 22.597], [5.804, 2.047, 15.097], [5.76, 2.194, 20.838], [9.899, 0.44, 21.127], [6.089, 0.444, 22.65], [3.232, 9.194, 20.64], [8.394, 5.616, 18.506], [2.181, 0.889, 15.701], [9.848, 0.389, 19.042], [3.542, 2.145, 18.427], [9.543, 2.458, 13.943], [7.233, 9.193, 22.227], [4.528, 4.0, 18.961], [8.661, 2.158, 18.538], [4.647, 7.443, 21.123], [9.314, 9.763, 16.516], [3.002, 9.421, 18.496], [2.034, 0.808, 18.334], [5.923, 7.6, 15.586], [5.76, 5.693, 20.837], [3.231, 2.194, 20.64], [0.84, 0.44, 22.653], [3.231, 5.696, 20.64], [2.123, 3.631, 18.027], [8.53, 3.944, 22.601], [3.074, 5.485, 18.365], [1.985, 5.69, 22.228], [6.089, 3.944, 22.651], [0.51, 9.192, 20.84], [1.567, 5.924, 17.144], [7.234, 5.692, 22.228], [1.985, 2.191, 22.228], [3.624, 0.606, 11.091], [7.234, 2.192, 22.228], [0.839, 3.941, 22.656], [3.28, 3.943, 22.596], [3.972, 7.406, 18.972], [9.364, 5.639, 16.819], [8.481, 2.194, 20.643], [5.645, 5.942, 14.667], [4.068, 9.027, 16.93], [3.281, 7.444, 22.599], [9.897, 7.441, 21.128], [4.648, 3.944, 21.123], [4.412, 0.411, 19.045], [7.381, 3.622, 18.135], [7.916, 1.945, 15.138], [0.329, 4.221, 17.025], [0.509, 5.691, 20.841], [4.797, 2.432, 16.846], [10.133, 2.175, 17.125], [9.463, 7.404, 18.978], [0.509, 2.192, 20.843], [5.444, 7.611, 17.485], [9.796, 4.066, 18.948], [10.359, 3.912, 15.116], [0.841, 7.441, 22.652], [1.986, 9.19, 22.227], [9.897, 3.941, 21.128], [1.23, 9.034, 17.58], [8.53, 7.444, 22.602], [8.531, 0.442, 22.6], [7.558, 0.696, 17.873], [8.723, 9.219, 18.501], [4.649, 0.445, 21.125], [0.646, 0.379, 16.956], [5.76, 9.194, 20.837], [6.942, 8.581, 18.217], [8.481, 5.695, 20.643], [4.298, 5.702, 16.793], [0.725, 7.551, 16.453], [4.935, 9.259, 15.245], [6.532, 5.909, 17.922], [9.133, 5.468, 14.95], [4.875, 8.329, 11.584], [10.397, 3.518, 12.478], [6.113, 4.122, 15.448], [2.524, 6.163, 15.411], [5.828, 7.363, 12.985], [7.811, 0.261, 16.083], [5.754, 4.19, 17.374], [1.322, 7.419, 14.572], [3.759, 5.623, 13.987], [7.061, 9.459, 9.253]]}, "run_times": ["melt and quench of 2 cells with the learned potential PET-MAD, 64 runs (158 atoms): 2,067 to 6,569 s each on 4 vCPUs (AMD EPYC, Intel Xeon).", "r²SCAN relaxation, 126 runs (158 atoms): 96 to 869 s each on 16 vCPUs (AMD EPYC, Intel Xeon).", "HSE06 single point, 4 runs (158 atoms): 362 to 880 s each on 16 vCPUs (AMD EPYC, Intel Xeon)."]}